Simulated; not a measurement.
{"property": "hyperfine couplings of a paramagnetic defect, as ESR and ENDOR would see them", "host": "α-Al₂O₃", "formula": "Al2O3", "defect": "Fe on a site of Al", "symbol": "Fe_Al", "charge": 0, "spin_S": "5/2", "method": "Every coupling is calculated by DFT, and not measured, in the plane-wave PAW program VASP 6.6.1 (a patched build), with the tensors as in Szász, Hornos, Marsman and Gali (Phys. Rev. B 88, 075202). Each is under its method's name: the screened hybrid HSE06; DD-PBE0, an unscreened hybrid with a share of 1/ε∞ = 0.322 of exact exchange (with ε∞ from r²SCAN in our DFT code); the meta-GGA r²SCAN; or the GGA PBEsol. With less exact exchange a trapped carrier tends to spread further. The cell has 190 sites, on r²SCAN's lattice from our DFT code, with the Γ point alone, a cutoff of 400 eV and the PAW files Al_GW, Fe_pv and O. The starting structure and the spin came from an earlier search over sites, shapes and spins, in r²SCAN and HSE06 in our DFT code. HSE06 relaxed it at that spin, aiming at forces under 0.05 eV/Å. Each method was then made self-consistent at that one structure and spin, from HSE06's orbitals. The contact term includes VASP's perturbative term for the core's polarisation at Fe and O, which VASP finds with a GGA's potential in every method. It leaves out the frozen core's polarisation at Al. No zero-field splitting is given, since this method can't give one for spins on heavier atoms or on separate anions. The calculation is scalar-relativistic, with no spin–orbit coupling, and so has no g shift and no orbital term. It has no vibrations either. Nuclear spins, moments and abundances are from EasySpin's table, after Stone (IAEA INDC(NDS)-0658 and 0650).", "lab_check": "For transition-metal guests' own nuclei, the method missed its check against 28 measured couplings: HSE06's median error in a coupling's size was 39%, with 8 within 30%. DD-PBE0's was 39%, r²SCAN's 51% and PBEsol's 48%. Even the 16 d³ and d⁵ ions of V to Fe, which have little orbital moment, were all too small in size in HSE06, by 30 to 57%. The 5 d⁷ and d⁸ ions of Co, Ni and Cu, whose orbital term is left out, were all too large, by 15 to 216%. For nuclei other than transition-metal guests' own, the method passed its check against 73 measured couplings of 45 centres: HSE06's median error in a coupling's size was 7%, with 65 within 30%. DD-PBE0's was 7%, r²SCAN's 10% and PBEsol's 19%. HSE06's median error in 16 measured quadrupole couplings' sizes was 8%, and 58 of 71 centres had the point group of their source's model. Signs weren't checked, and many of the measured values were read from abstracts or from others' tables. Another 8 measured centres have no finished calculation.", "known_error": "In tests in HSE06 on a few centres, the largest coupling of the atom with the most spin changed by up to 7% in a cell twice as large (5 centres, in SiC, AlN, Si₃N₄ and HfO₂), by up to 3% with a higher cutoff and finer grids (9 centres), and by under 1% when relaxed further (10). In the first two of those tests, weaker couplings changed by up to 11% and 6%. All of those were at the Γ point. For five more centres in smaller cells of InGaZnO₄, In₂O₃ and ZnO, three of them at a mean-value point, the higher cutoff and finer grids changed none by over 4%. In narrower gaps the spin reaches further, and the errors are larger: for Se⁺ in Si, in PBEsol, 512 sites on a mesh changed the nearest Si's coupling by about 20%, and a weaker one by over a factor of two. Each PAW file was tested on a few small radicals or free ions, against all-electron X2C in PySCF in the same functional, with the coupling's operator by our own code. Each isotope below has VASP's error in a for the worst test with s-like spin, and for the worst with pure p or d spin, whose a comes from polarisation alone, where there was such a test. Those errors are percentages of the all-electron HSE06 value, and a positive one lies on the side away from zero. With p or d spin, much of r²SCAN's and PBEsol's difference from HSE06 in a is this error in the core's treatment, so b and the atoms' spins compare the functionals more fairly. The field gradients weren't tested in that way. Quadrupole couplings of B, Zn, Ga, Ge and In may be somewhat off. Searching 61 defects again, with three times the random moves, found a lower state at 7 of their 183 stable charges (4%).", "definitions": "Couplings are for H = S·A·I, with the state's whole spin S, and include the sign of the isotope's magnetic moment. The isotropic part a is the contact term. The axial part b is half of the dipolar principal value of largest size, so an axial tensor has a + 2b along its axis and a − b across it. At g = 2, 28.0 MHz splits a line by 1 mT. Vzz is the electric field gradient's principal value of largest size, and η is |Vxx − Vyy|/|Vzz|. In the methods other than HSE06, b and Vzz are from the principal values whose axes lie nearest to HSE06's. An atom's spin is the net spin, in electrons, of all the space that is nearer to it than to any other atom, so a vacancy's is shared among its neighbours. The parts by angular momentum are those within its PAW sphere, which misses much of a diffuse orbital and can take in some of a neighbour's. Places are in Å from the defect's middle. They and the axes are in the Cartesian frame of the primitive cell below. A small v is a vacancy.", "notes": ["Spin lies in the d shell of Fe. Except in high-spin d⁵ and octahedral d³, the missing orbital term can change its couplings by up to a factor of three, or even their sign.", "The quadrupole coupling of Al may be somewhat too small, through its PAW file."], "structure_in_HSE06": {"in_words": "One Fe lies on a 6-fold site of Al, with 6 O at 1.92 to 2.07 Å.", "atoms_as_element_x_y_z_spin": ["Fe 0.00 0.00 0.00 4.28", "O 1.74 -0.11 0.80 0.13", "O -0.97 -1.45 0.80 0.13", "O -0.77 1.56 0.80 0.13", "O 0.77 -1.28 -1.44 0.09", "O 0.73 1.31 -1.44 0.09", "O -1.50 -0.02 -1.44 0.09"]}, "spin_on_all_atoms_by_element": {"HSE06": {"Al": 0.03, "Fe": 4.28, "O": 0.7}, "DD-PBE0": {"Al": 0.02, "Fe": 4.33, "O": 0.65}, "r²SCAN": {"Al": 0.03, "Fe": 4.17, "O": 0.8}, "PBEsol": {"Al": 0.05, "Fe": 4.04, "O": 0.91}}, "isotopes": {"⁵⁷Fe": {"I": "1/2", "γ/2π_MHz/T": 1.379, "natural_abundance_percent": 2.119, "tests_on_radicals": {"with pure d spin": {"all_electron_a_in_HSE06_MHz": -40.0, "VASP's_error_percent": {"HSE06": -3, "r²SCAN": 23, "PBEsol": 2}}}}, "¹⁷O": {"I": "5/2", "γ/2π_MHz/T": -5.774, "Q_barn": -0.0256, "natural_abundance_percent": 0.038, "tests_on_radicals": {"with s-like spin": {"all_electron_a_in_HSE06_MHz": -275, "VASP's_error_percent": {"HSE06": 3, "r²SCAN": 15, "PBEsol": 6}}, "with pure p spin": {"all_electron_a_in_HSE06_MHz": -58.8, "VASP's_error_percent": {"HSE06": 5, "r²SCAN": 69, "PBEsol": 19}}, "VASP's_error_in_b_in_HSE06_percent": 2}}, "²⁷Al": {"I": "5/2", "γ/2π_MHz/T": 11.103, "Q_barn": 0.1466, "natural_abundance_percent": 100.0, "tests_on_radicals": {"with s-like spin": {"all_electron_a_in_HSE06_MHz": 640, "VASP's_error_percent": {"HSE06": -1, "r²SCAN": -5, "PBEsol": 0}}, "with pure p spin": {"all_electron_a_in_HSE06_MHz": -118, "VASP's_error_percent": {"HSE06": 4, "r²SCAN": 11, "PBEsol": -4}}, "VASP's_error_in_b_in_HSE06_percent": 0}}}, "about_the_shells": "No symmetry was imposed on the runs. The approximate point group has those of the crystal's operations that keep the nearby atoms within 0.07 Å (0.2 Å in a flexible network, if its bonds match), and the main spins and their couplings within 15%, in HSE06 or on a mesh if one was run. Spins and tensors are averaged over it, since the supercell and its k-point often have less symmetry than the defect. Where they split like nuclei by more than that, the group found is too low. A shell is the nuclei of one element that lie about as far from the defect's middle and whose principal values match within about 5% of the largest, by symmetry or by chance. Its values are their mean, and its place, neighbours and axis are those of one of them. Only the defect's own atoms, those with the most spin and the most strongly coupled are given, and none that lies nearly as close to the defect's image in the next cell. The values are for one frozen structure, whose spin can be gathered on fewer atoms than ESR finds. A real centre that hops or tunnels between like distortions shows their average, and one on another of the host's sites may differ.", "approximate_point_group": "C3", "shells": [{"nucleus": "⁵⁷Fe", "count": 1, "role": "the defect's own and the one with the most spin in HSE06", "place_Å": "0.00 0.00 0.00", "neighbours": "6 O at 1.92 to 2.07 Å", "spin_on_each_atom": {"HSE06": 4.276, "DD-PBE0": 4.329, "r²SCAN": 4.173, "PBEsol": 4.04}, "spin_in_its_sphere_in_HSE06": {"s": 0.012, "p": 0.025, "d": 4.203}, "isotropic_a_MHz": {"HSE06": -20.5, "DD-PBE0": -21.7, "r²SCAN": -16.3, "PBEsol": -16.2}, "core's_part_of_a_in_HSE06_MHz": -29.6, "axial_b_MHz": {"HSE06": -0.1, "DD-PBE0": -0.09, "r²SCAN": -0.12, "PBEsol": -0.12}, "principal_values_in_HSE06_MHz": [-20.7, -20.4, -20.4], "axis_of_b_in_HSE06": "0.00 0.00 1.00"}, {"nucleus": "¹⁷O", "count": 3, "place_Å": "-0.77 1.56 0.80", "from_the_nearest_atom_with_the_most_spin_Å": 1.92, "neighbours": "3 Al at 1.84 to 1.97 Å and 1 Fe at 1.92 Å", "spin_on_each_atom": {"HSE06": 0.13, "DD-PBE0": 0.122, "r²SCAN": 0.148, "PBEsol": 0.166}, "spin_in_its_sphere_in_HSE06": {"s": 0.007, "p": 0.102}, "isotropic_a_MHz": {"HSE06": -11.7, "DD-PBE0": -11.8, "r²SCAN": -13.5, "PBEsol": -10.7}, "core's_part_of_a_in_HSE06_MHz": 3.44, "axial_b_MHz": {"HSE06": -2.6, "DD-PBE0": -2.59, "r²SCAN": -2.68, "PBEsol": -2.36}, "principal_values_in_HSE06_MHz": [-16.9, -9.59, -8.51], "axis_of_b_in_HSE06": "-0.41 0.83 0.36", "quadrupole_coupling_eQVzz/h_MHz": {"HSE06": 2.16, "DD-PBE0": 2.17, "r²SCAN": 2.03, "PBEsol": 1.97}, "η_in_HSE06": 0.54}, {"nucleus": "¹⁷O", "count": 3, "place_Å": "-1.50 -0.02 -1.44", "from_the_nearest_atom_with_the_most_spin_Å": 2.07, "neighbours": "3 Al at 1.85 to 1.97 Å and 1 Fe at 2.07 Å", "spin_on_each_atom": {"HSE06": 0.088, "DD-PBE0": 0.083, "r²SCAN": 0.098, "PBEsol": 0.108}, "spin_in_its_sphere_in_HSE06": {"s": 0.006, "p": 0.072}, "isotropic_a_MHz": {"HSE06": -9.96, "DD-PBE0": -9.98, "r²SCAN": -11.3, "PBEsol": -10.0}, "core's_part_of_a_in_HSE06_MHz": 2.39, "axial_b_MHz": {"HSE06": -3.17, "DD-PBE0": -3.09, "r²SCAN": -3.36, "PBEsol": -3.31}, "principal_values_in_HSE06_MHz": [-16.3, -6.99, -6.58], "axis_of_b_in_HSE06": "0.70 0.08 0.71", "quadrupole_coupling_eQVzz/h_MHz": {"HSE06": 2.4, "DD-PBE0": 2.4, "r²SCAN": 2.27, "PBEsol": 2.25}, "η_in_HSE06": 0.45}, {"nucleus": "²⁷Al", "count": 3, "place_Å": "0.00 2.77 -0.56", "from_the_nearest_atom_with_the_most_spin_Å": 2.82, "neighbours": "6 O at 1.85 to 1.97 Å", "spin_on_each_atom": {"HSE06": -0.001, "DD-PBE0": -0.001, "r²SCAN": 0.0, "PBEsol": 0.001}, "isotropic_a_MHz": {"HSE06": 0.53, "DD-PBE0": 0.42, "r²SCAN": 0.57, "PBEsol": 1.06}, "axial_b_MHz": {"HSE06": 0.84, "DD-PBE0": 0.85, "r²SCAN": 0.84, "PBEsol": 0.84}, "principal_values_in_HSE06_MHz": [2.22, -0.37, -0.27], "axis_of_b_in_HSE06": "0.01 0.98 -0.21", "quadrupole_coupling_eQVzz/h_MHz": {"HSE06": 1.95, "DD-PBE0": 1.99, "r²SCAN": 1.84, "PBEsol": 1.82}, "η_in_HSE06": 0.34}, {"nucleus": "²⁷Al", "count": 3, "place_Å": "-0.01 2.76 2.10", "from_the_nearest_atom_with_the_most_spin_Å": 3.47, "neighbours": "6 O at 1.85 to 1.98 Å", "spin_on_each_atom": {"HSE06": 0.003, "DD-PBE0": 0.003, "r²SCAN": 0.004, "PBEsol": 0.005}, "spin_in_its_sphere_in_HSE06": {"s": 0.001, "p": 0.001, "d": 0.001}, "isotropic_a_MHz": {"HSE06": 0.99, "DD-PBE0": 0.87, "r²SCAN": 1.18, "PBEsol": 1.69}, "axial_b_MHz": {"HSE06": 0.58, "DD-PBE0": 0.57, "r²SCAN": 0.59, "PBEsol": 0.63}, "principal_values_in_HSE06_MHz": [2.15, 0.46, 0.35], "axis_of_b_in_HSE06": "0.12 0.76 0.63", "quadrupole_coupling_eQVzz/h_MHz": {"HSE06": 2.27, "DD-PBE0": 2.31, "r²SCAN": 2.15, "PBEsol": 2.14}, "η_in_HSE06": 0.96}, {"nucleus": "²⁷Al", "count": 3, "place_Å": "-2.41 1.38 1.63", "from_the_nearest_atom_with_the_most_spin_Å": 3.22, "neighbours": "6 O at 1.84 to 1.97 Å", "spin_on_each_atom": {"HSE06": 0.003, "DD-PBE0": 0.003, "r²SCAN": 0.003, "PBEsol": 0.005}, "spin_in_its_sphere_in_HSE06": {"s": 0.001, "p": 0.001, "d": 0.001}, "isotropic_a_MHz": {"HSE06": 0.87, "DD-PBE0": 0.76, "r²SCAN": 0.98, "PBEsol": 1.45}, "axial_b_MHz": {"HSE06": 0.63, "DD-PBE0": 0.63, "r²SCAN": 0.64, "PBEsol": 0.66}, "principal_values_in_HSE06_MHz": [2.13, 0.33, 0.14], "axis_of_b_in_HSE06": "0.80 -0.32 -0.52", "quadrupole_coupling_eQVzz/h_MHz": {"HSE06": 2.07, "DD-PBE0": 2.1, "r²SCAN": 1.96, "PBEsol": 1.96}, "η_in_HSE06": 0.39}, {"nucleus": "²⁷Al", "count": 3, "place_Å": "-2.39 1.38 -2.25", "from_the_nearest_atom_with_the_most_spin_Å": 3.56, "neighbours": "6 O at 1.85 to 1.97 Å", "spin_on_each_atom": {"HSE06": 0.003, "DD-PBE0": 0.002, "r²SCAN": 0.003, "PBEsol": 0.004}, "spin_in_its_sphere_in_HSE06": {"p": 0.001, "d": 0.001}, "isotropic_a_MHz": {"HSE06": 0.82, "DD-PBE0": 0.72, "r²SCAN": 0.93, "PBEsol": 1.32}, "axial_b_MHz": {"HSE06": 0.49, "DD-PBE0": 0.48, "r²SCAN": 0.49, "PBEsol": 0.5}, "principal_values_in_HSE06_MHz": [1.79, 0.41, 0.25], "axis_of_b_in_HSE06": "0.63 -0.52 0.58", "quadrupole_coupling_eQVzz/h_MHz": {"HSE06": 2.18, "DD-PBE0": 2.21, "r²SCAN": 2.08, "PBEsol": 2.09}, "η_in_HSE06": 0.57}, {"nucleus": "²⁷Al", "count": 1, "place_Å": "0.00 0.00 -2.71", "from_the_nearest_atom_with_the_most_spin_Å": 2.71, "neighbours": "6 O at 1.86 to 1.97 Å", "spin_on_each_atom": {"HSE06": -0.001, "DD-PBE0": -0.002, "r²SCAN": -0.001, "PBEsol": 0.0}, "spin_in_its_sphere_in_HSE06": {"p": -0.001}, "isotropic_a_MHz": {"HSE06": -0.15, "DD-PBE0": -0.21, "r²SCAN": -0.13, "PBEsol": 0.1}, "axial_b_MHz": {"HSE06": 0.9, "DD-PBE0": 0.9, "r²SCAN": 0.89, "PBEsol": 0.87}, "principal_values_in_HSE06_MHz": [1.64, -1.04, -1.04], "axis_of_b_in_HSE06": "0.00 0.00 1.00", "quadrupole_coupling_eQVzz/h_MHz": {"HSE06": 2.1, "DD-PBE0": 2.12, "r²SCAN": 2.01, "PBEsol": 2.07}, "η_in_HSE06": 0.0}], "agreement_between_methods": {"about": "Each is against HSE06. The overlap is 1 − Σ|s − s′|/Σ(|s| + |s′|) over all atoms, and is 1 where their spins are the same. The counts and the mean are over the shells above that have a principal value of 5 MHz or more in HSE06, and the mean is of the changes' sizes, in the principal value whose axis lies nearest to that of HSE06's largest.", "DD-PBE0": {"overlap_of_the_atoms'_spins": 0.99, "shells_with_the_same_sign_of_a": "3 of 3", "same_strongest_shell": true, "mean_change_in_the_largest_principal_value_percent": 2}, "r²SCAN": {"overlap_of_the_atoms'_spins": 0.98, "shells_with_the_same_sign_of_a": "3 of 3", "same_strongest_shell": false, "mean_change_in_the_largest_principal_value_percent": 14}, "PBEsol": {"overlap_of_the_atoms'_spins": 0.95, "shells_with_the_same_sign_of_a": "3 of 3", "same_strongest_shell": false, "mean_change_in_the_largest_principal_value_percent": 10}}, "host_crystal": {"space_group": "R-3c", "primitive_cell_Å": ["-4.7596 0.0000 0.0000", "2.3798 -4.1219 0.0000", "-2.3798 1.3740 4.3321"], "supercell_matrix": [[-2, -3, -1], [0, 2, -1], [3, 0, -1]], "nearest_image_Å": 12.7}, "run_times": ["a rough start in PBEsol or PBEsol+U, an HSE06 relaxation, and the couplings in HSE06 and then in the three other methods, in VASP (190 atoms): 3,205 s on 16 vCPUs (Intel Xeon)."]}